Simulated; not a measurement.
{"formula": "Sc12MgCo5", "space_group": "Immm", "property": "relaxed structure and formation energy", "method": {"name": "r²SCAN", "program": "dft", "known_error": "On magnetic metals in our tests, it missed measured formation enthalpies by 0.08 eV per atom and volumes by 2% on average. Its competing phases and elements may have used any of our builds. Put on one zero, their energies agreed within 0.13 meV per atom in nine of ten, but about one magnetic run in fifty ended in another state."}, "notes": ["A learned potential took the relaxation's first steps, and DFT finished it. No distortion of lower symmetry was looked for, except any that an order of spins or orbitals brings, so the crystal may be unstable against one.", "The hull is built from a list of measured and predicted phases of these elements, in the same method. Most of those were relaxed by a learned potential and then loosely by DFT, which in a few left the potential's cell as it was.", "In our tests the cohesive energies of 22 transition metals missed by 0.4 eV per atom on average, and a compound carries its elements' errors in proportion.", "The states at the Fermi level are averaged over about 0.1 eV.", "A label such as Sc1 counts that element's sites, in the structure's order.", "The formation energy is relative to hcp Sc (ferromagnetic in r²SCAN, unlike the real metal; the moments lower that metal by about 40 meV per Sc atom), hcp Mg and ferromagnetic fcc Co (lower in r²SCAN than its usual form).", "Our list of phases has no other structure of this formula, so none was compared.", "r²SCAN puts the magnetic metals Cr, Fe and Co too low in energy beside many of their compounds, so one that has been made can seem unstable, most of all where that element is among its competing phases. In our tests, the formation energies of CoSb, Co₂P, Zr₂Co, HfCo₂, FeGe, FeSi and Cr₃Si lay about 0.1 to 0.2 eV per atom above measured ones, but those of Pt's alloys with Cr or Fe (CrPt₃, FePt, FePt₃ and Fe₃Pt) lay about as far below.", "r²SCAN can give a metal moments that are too large, or that the real one lacks, and can choose the wrong order."], "caution": "Some of these results are doubtful; see the notes after them.", "structure": {"cell": {"a": 8.739, "b": 8.708, "c": 9.345}, "sites": [["Sc", "8l", 0, 0.3035, 0.188], ["Sc", "8m", 0.1973, 0, 0.2822], ["Sc", "8n", 0.3168, 0.2198, 0], ["Mg", "2a", 0, 0, 0], ["Co", "2c", 0.5, 0.5, 0], ["Co", "4f", 0.1299, 0.5, 0], ["Co", "4j", 0.5, 0, 0.1162]], "relaxed_in": "r²SCAN", "before_relaxation": {"source": "a calculated one from the Alexandria database", "space_group": "Immm", "cell": {"a": 8.62, "b": 8.73, "c": 9.382}, "sites": [["Sc", "8l", 0, 0.3089, 0.1825], ["Sc", "8m", 0.1925, 0, 0.2781], ["Sc", "8n", 0.3187, 0.2241, 0], ["Mg", "2a", 0, 0, 0], ["Co", "2c", 0.5, 0.5, 0], ["Co", "4f", 0.1489, 0.5, 0], ["Co", "4j", 0.5, 0, 0.1187]]}}, "values": {"formation_energy_eV_per_atom": -0.136, "energy_above_hull_meV_per_atom": 48, "cohesive_energy_eV_per_atom": 4.23, "band_gap_eV": 0.0, "states_at_fermi_level_per_eV_per_atom": 0.82, "unenhanced_sommerfeld_coefficient_mJ_per_K2_per_mol_of_atoms": 1.93, "density_g_per_cm3": 4.01, "volume_Å3_per_atom": 19.75, "magnetic_order": "antiferromagnetic", "kind_of_order_is_decided_in_this_method": false, "net_moment_μB_per_formula_unit": 0.0, "dimensions_of_bonding": 3, "is_polar": false, "nearest_neighbours_Å": {"Co–Co": 2.17, "Sc–Co": 2.51, "Sc–Mg": 3.15}, "neighbours": {"Sc1": "3 Co (1 at 2.51 and 2 at 2.70 Å), 10 Sc at 3.16 to 3.51 Å and 1 Mg at 3.17 Å", "Sc2": "3 Co (1 at 2.53, 1 at 2.67 and 1 at 3.07 Å, the nearest two 77° apart), 1 Mg at 3.15 Å and 9 Sc at 3.16 to 3.45 Å", "Sc3": "4 Co (2 at 2.72, 1 at 2.92 and 1 at 2.94 Å), 9 Sc at 3.18 to 3.42 Å and 1 Mg at 3.37 Å", "Mg": "12 Sc (4 at 3.15, 4 at 3.17 and 4 at 3.37 Å) [icosahedron]", "Co1": "8 Sc (4 at 2.67 and 4 at 2.92 Å)", "Co2": "1 Co at 2.27 Å and 8 Sc (2 at 2.53, 4 at 2.70 and 2 at 2.94 Å)", "Co3": "1 Co at 2.17 Å and 8 Sc (2 at 2.51, 4 at 2.72 and 2 at 3.07 Å)"}, "lowest_mixture_of_other_formulas": [{"formula": "ScCo", "space_group": "Pm-3m", "share_of_atoms": 0.333, "formation_energy_eV_per_atom": -0.295, "structure_is_from": "the Materials Project"}, {"formula": "Sc3MgCo2", "space_group": "P4/mmm", "share_of_atoms": 0.333, "formation_energy_eV_per_atom": -0.259, "structure_is_from": "OQMD"}, {"formula": "Sc", "share_of_atoms": 0.333}], "energy_above_that_mixture_meV_per_atom": 48}, "notes_on_the_results": {"notes": ["The relaxed crystal is itself among the listed phases, one from Alexandria.", "The magnetic order is undecided, since the lowest states are too close to rank with confidence."]}, "run_times": {"relaxation_and_ground_state": ["The learned potential PET-OMat, first guess at the structure, which DFT may not use (18 atoms): 11 s on 4 vCPUs (AMD EPYC).", "r²SCAN single point (18 atoms, 3×3×3 k-mesh, spin-polarised): 8.0 min on 4 vCPUs (AMD EPYC).", "r²SCAN single point (36 atoms, 96 k-points, spin-polarised, light settings): 3.7 min on 16 vCPUs (AMD EPYC).", "r²SCAN relaxation, 2 runs (spin-polarised): 62 s (36 atoms, 54 k-points, 4 steps) and 2.1 min (18 atoms, 108 k-points, 11 steps) on 16 vCPUs (AMD EPYC).", "r²SCAN single point (18 atoms, 5×5×5 k-mesh, light settings): 22 s on 4 vCPUs (AMD EPYC).", "r²SCAN single point, 27 runs (spin-polarised): from 16 s (18 atoms, 5×5×5 k-mesh, light settings) to 3.3 min (36 atoms, 128 k-points) on 16 vCPUs (AMD EPYC), summing to 29 min.", "r²SCAN single point with band energies (36 atoms, 128 k-points, bands at 66 k-points, spin-polarised): 3.5 min on 16 vCPUs (AMD EPYC).", "Together these used 11 vCPU-hours."]}}